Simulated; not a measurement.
{"material": "amorphous Ti₀.₈Ta₀.₂O₂.₁ on GaN", "family": "amorphous insulators on GaN and silicon carbide", "design": {"channel": "GaN", "host": "Ti", "guest": "Ta", "share": 0.2, "nitrogen": 0}, "what": "one cell of amorphous Ti₀.₈Ta₀.₂O₂.₁", "formula": "Ta6Ti24O63", "method": "Quenched from the melt with the learned potential PET-MAD, which also gave the vibrations, and relaxed with its cell in r²SCAN (our DFT code). The gap with vibrations is from one snapshot, so its difference from the gap at rest is noisy. A gap is at Γ. It passes over one filled level for every 20 anions, and up to as many empty ones that are spread over fewer than ten atoms. The number of empty levels that are passed over is 2 in r²SCAN, 2 in HSE06, and in dielectric-dependent PBE0 2 at rest and 1 in the snapshot. So those four gaps may not all end on the same level. With 1 empty level passed over in each, and the same filled ones, the gaps would be 3.53, 4.71, 5.32 and 5.03 eV. Our DFT code is version 0.2.0, and VASP is version 6.6.1, in our patched build r10. PET-MAD gives forces in two ways, as the gradient of its energy and by a quicker direct prediction, which needn't agree with it. This cell was quenched with the gradient, and the glasses in the method's own check against measurements with the direct forces. The optical permittivity is from r²SCAN in VASP.", "check_against_measurements": {"summary": "Barriers for holes were compared with 18 photoemission values from three groups, mostly of simple oxides on GaN. A change of insulator within one group's values was 0.63 eV off, against 1.03 eV for predicting no change, but among the metal oxides alone it was hardly better than predicting no change. Barriers for electrons failed the same check (1.6 eV off, no better than no change), and oxynitrides, the interface's own dipole and the other properties are unchecked.", "properties": {"barrier for holes": {"bar": "missed, with an error in a change of 0.63 eV, where 0.5 was allowed and predicting no change gives 1.03", "least_change_taken_as_resolved": "0.65 eV"}}, "failed": {"barrier for electrons": "an error in a change of 1.63 eV, against a bar of 0.50 and 1.60 for predicting no change"}}, "known_limit": "Against 12 measured cases on GaN and SiC, ten of this method's conduction edges were within about 0.8 eV, as often high as low. MgO's was about 3 eV too low, and that of an oxide of Al and Ti 1.5 eV too high. So a change in the barrier for electrons between insulators was no better than predicting none.", "caveats": ["By our own rule, a cell is partly crystallised if its cations' strongest Bragg peak is over half a perfect crystal's. Glassy ones have 0.15 to 0.4 of it, and some lie between.", "The hybrid's gaps of these glasses can miss those of real films by about 2 eV either way. Silica's is 9.9 eV against a measured 8.9 (Afanas'ev and Stesmans, 2000), and MgO's barriers on GaN are 2.3 eV for holes and 0.1 for electrons, against a measured 1.2 and 2.8 (Supardan and colleagues, 2019)."], "quench_ps": 14.1, "partly_crystallised": false, "density_g_cm3": 3.95, "optical_permittivity_zz": 4.267, "gap_ev": {"r2scan": 3.576, "hse06": 4.744, "dielectric_dependent_pbe0": 5.36, "dielectric_dependent_pbe0_with_vibrations": 5.029}, "cations": {"Ta": {"anions_around": 5.667, "median_bond_angstrom": 1.951}, "Ti": {"anions_around": 4.875, "median_bond_angstrom": 1.868}}, "largest_force_left_ev_angstrom": 0.044, "structure_from_learned_potential": {"lattice_angstrom": [[11.047, 0.0, 0.0], [0.0, 11.047, 0.0], [0.0, 0.0, 11.047]], "sites_fractional": [["O", 0.4231, 0.7585, 0.5352], ["O", 0.1605, 0.9497, 0.9846], ["O", 0.6003, 0.4801, 0.964], ["Ti", 0.2547, 0.0729, 0.9205], ["O", 0.5991, 0.4004, 0.6554], ["Ti", 0.0157, 0.8743, 0.9723], ["Ti", 0.5304, 0.4402, 0.8155], ["Ti", 0.2921, 0.0281, 0.6596], ["O", 0.4116, 0.0085, 0.5565], ["O", 0.7948, 0.2698, 0.6701], ["O", 0.3389, 0.0816, 0.0834], ["O", 0.3934, 0.391, 0.1489], ["O", 0.6585, 0.7087, 0.0278], ["Ti", 0.9748, 0.6389, 0.2252], ["Ti", 0.0346, 0.9837, 0.689], ["O", 0.8026, 0.124, 0.3902], ["O", 0.1955, 0.5084, 0.964], ["O", 0.5577, 0.866, 0.6808], ["O", 0.0298, 0.4323, 0.8362], ["Ti", 0.2203, 0.3856, 0.8574], ["Ti", 0.3954, 0.9915, 0.239], ["O", 0.9231, 0.0728, 0.6142], ["O", 0.5461, 0.6048, 0.7481], ["O", 0.9746, 0.9536, 0.4028], ["O", 0.2105, 0.8903, 0.6837], ["O", 0.7431, 0.9193, 0.235], ["O", 0.8568, 0.5387, 0.9734], ["Ti", 0.6371, 0.2224, 0.7039], ["O", 0.5826, 0.7854, 0.3736], ["O", 0.0032, 0.3024, 0.5525], ["Ta", 0.7487, 0.2666, 0.2696], ["O", 0.9002, 0.9588, 0.0495], ["O", 0.3668, 0.2636, 0.5204], ["O", 0.5818, 0.2628, 0.3243], ["O", 0.5904, 0.1727, 0.5525], ["Ti", 0.6958, 0.6761, 0.3427], ["O", 0.477, 0.8898, 0.1451], ["O", 0.6576, 0.0692, 0.7661], ["O", 0.7011, 0.9364, 0.5112], ["O", 0.0384, 0.5059, 0.1325], ["Ti", 0.9992, 0.4334, 0.6701], ["O", 0.1759, 0.106, 0.5565], ["O", 0.8077, 0.6416, 0.2045], ["O", 0.6786, 0.5755, 0.4671], ["Ti", 0.314, 0.7431, 0.4101], ["Ti", 0.4308, 0.5526, 0.19], ["Ti", 0.8056, 0.9535, 0.3853], ["O", 0.9888, 0.5301, 0.3484], ["O", 0.9683, 0.9307, 0.8242], ["O", 0.7373, 0.4001, 0.167], ["Ta", 0.2003, 0.2747, 0.5337], ["Ti", 0.5133, 0.7823, 0.0242], ["O", 0.5907, 0.5779, 0.2227], ["Ti", 0.4873, 0.1765, 0.4282], ["Ti", 0.0484, 0.3918, 0.2739], ["Ta", 0.3037, 0.2475, 0.1446], ["O", 0.0645, 0.6942, 0.8365], ["O", 0.9264, 0.2906, 0.2746], ["Ti", 0.4556, 0.7268, 0.7154], ["O", 0.296, 0.6693, 0.7221], ["Ta", 0.715, 0.5476, 0.0688], ["Ti", 0.7256, 0.4505, 0.5613], ["O", 0.8539, 0.5033, 0.6502], ["Ti", 0.5447, 0.8978, 0.4979], ["Ta", 0.1404, 0.7142, 0.6787], ["Ti", 0.8659, 0.208, 0.5347], ["Ti", 0.0062, 0.8013, 0.4352], ["O", 0.2529, 0.2477, 0.9547], ["O", 0.3882, 0.0425, 0.8138], ["O", 0.8447, 0.7635, 0.4039], ["O", 0.6275, 0.9429, 0.9707], ["Ti", 0.5503, 0.9649, 0.8199], ["O", 0.5163, 0.0181, 0.3585], ["O", 0.1677, 0.3586, 0.3918], ["Ti", 0.7445, 0.991, 0.0901], ["O", 0.7346, 0.1464, 0.1439], ["O", 0.0076, 0.8272, 0.6151], ["O", 0.1587, 0.0893, 0.7863], ["O", 0.1835, 0.3512, 0.6864], ["Ta", 0.0318, 0.5672, 0.9619], ["O", 0.1734, 0.7334, 0.4941], ["O", 0.4536, 0.8107, 0.871], ["O", 0.0081, 0.7197, 0.0536], ["O", 0.368, 0.434, 0.8196], ["O", 0.3063, 0.885, 0.3244], ["O", 0.0839, 0.5626, 0.6225], ["O", 0.7736, 0.342, 0.445], ["O", 0.1479, 0.2863, 0.1698], ["O", 0.3502, 0.1661, 0.291], ["O", 0.3442, 0.6105, 0.3167], ["O", 0.0675, 0.7568, 0.2863], ["O", 0.5551, 0.2766, 0.8356], ["O", 0.4111, 0.6574, 0.0696]]}, "structure_after_r2scan": {"lattice_angstrom": [[11.146, -0.017, -0.232], [-0.017, 11.212, 0.036], [-0.232, 0.036, 10.914]], "sites_fractional": [["O", 0.4213, 0.7611, 0.5316], ["O", 0.1566, 0.9571, 0.9999], ["O", 0.6032, 0.4775, 0.9604], ["Ti", 0.2501, 0.0732, 0.9267], ["O", 0.6149, 0.3993, 0.657], ["Ti", 0.0123, 0.8812, 0.9952], ["Ti", 0.5329, 0.4373, 0.811], ["Ti", 0.2876, 0.021, 0.6663], ["O", 0.4165, 0.993, 0.586], ["O", 0.8017, 0.2529, 0.6751], ["O", 0.3391, 0.0863, 0.0877], ["O", 0.3895, 0.3962, 0.1521], ["O", 0.6524, 0.7075, 0.0252], ["Ti", 0.9729, 0.6357, 0.2165], ["Ti", 0.0312, 0.9636, 0.7021], ["O", 0.8037, 0.1261, 0.3929], ["O", 0.196, 0.509, 0.9672], ["O", 0.5703, 0.8544, 0.6862], ["O", 0.0348, 0.4246, 0.8338], ["Ti", 0.2262, 0.3899, 0.8607], ["Ti", 0.3919, 0.9919, 0.2399], ["O", 0.9364, 0.0641, 0.6161], ["O", 0.5409, 0.5992, 0.74], ["O", 0.9692, 0.9569, 0.3989], ["O", 0.1984, 0.886, 0.6801], ["O", 0.7278, 0.929, 0.2362], ["O", 0.8549, 0.5402, 0.9739], ["Ti", 0.6405, 0.2217, 0.7038], ["O", 0.5871, 0.7892, 0.3827], ["O", 0.0104, 0.2958, 0.5554], ["Ta", 0.754, 0.2709, 0.2694], ["O", 0.8937, 0.964, 0.0625], ["O", 0.3793, 0.2865, 0.5103], ["O", 0.586, 0.264, 0.319], ["O", 0.5843, 0.1736, 0.555], ["Ti", 0.6935, 0.6805, 0.3422], ["O", 0.4709, 0.8903, 0.1486], ["O", 0.6491, 0.0693, 0.7719], ["O", 0.7016, 0.9469, 0.518], ["O", 0.0414, 0.5052, 0.1284], ["Ti", 0.0095, 0.4286, 0.6631], ["O", 0.2015, 0.1176, 0.551], ["O", 0.8071, 0.6468, 0.2043], ["O", 0.6865, 0.5765, 0.4654], ["Ti", 0.3089, 0.747, 0.4058], ["Ti", 0.4295, 0.5573, 0.1896], ["Ti", 0.7987, 0.9573, 0.3885], ["O", 0.988, 0.5292, 0.3421], ["O", 0.9655, 0.9085, 0.8376], ["O", 0.7372, 0.4077, 0.1717], ["Ta", 0.2164, 0.2825, 0.5329], ["Ti", 0.5103, 0.784, 0.0256], ["O", 0.5894, 0.5839, 0.223], ["Ti", 0.4878, 0.1888, 0.419], ["Ti", 0.0486, 0.3931, 0.2689], ["Ta", 0.3021, 0.2535, 0.1439], ["O", 0.0649, 0.6708, 0.8186], ["O", 0.9288, 0.2895, 0.2707], ["Ti", 0.4559, 0.7237, 0.7121], ["O", 0.2961, 0.6707, 0.7171], ["Ta", 0.7163, 0.5511, 0.067], ["Ti", 0.7326, 0.4496, 0.5574], ["O", 0.8631, 0.4947, 0.6486], ["Ti", 0.5474, 0.8998, 0.5075], ["Ta", 0.1393, 0.7047, 0.6677], ["Ti", 0.8744, 0.2006, 0.5417], ["Ti", 0.9988, 0.8067, 0.4296], ["O", 0.2532, 0.2472, 0.9532], ["O", 0.3802, 0.0371, 0.8258], ["O", 0.8366, 0.7735, 0.4059], ["O", 0.6196, 0.9428, 0.9737], ["Ti", 0.5453, 0.962, 0.8163], ["O", 0.5047, 0.0212, 0.3718], ["O", 0.1667, 0.3639, 0.391], ["Ti", 0.7386, 0.9998, 0.0908], ["O", 0.733, 0.154, 0.141], ["O", 0.0012, 0.8162, 0.6122], ["O", 0.1513, 0.0762, 0.7861], ["O", 0.1954, 0.3511, 0.6886], ["Ta", 0.0318, 0.5625, 0.9526], ["O", 0.1682, 0.7357, 0.4841], ["O", 0.4512, 0.8084, 0.8676], ["O", 0.0118, 0.7178, 0.0401], ["O", 0.3724, 0.438, 0.8278], ["O", 0.2988, 0.8874, 0.3199], ["O", 0.0919, 0.5528, 0.6051], ["O", 0.7798, 0.3402, 0.4457], ["O", 0.1482, 0.2883, 0.1668], ["O", 0.3495, 0.1707, 0.2932], ["O", 0.3441, 0.6178, 0.3125], ["O", 0.0508, 0.7623, 0.277], ["O", 0.5511, 0.2754, 0.8287], ["O", 0.4096, 0.659, 0.0656]]}, "run_times": ["r²SCAN and HSE06 on the channel's crystal in our DFT code (4 atoms): 11 s on 16 vCPUs (Intel Xeon).", "melt and quench of the insulator on the channel with PET-MAD, 10 runs (270 atoms): 839 to 1,873 s each on 16 vCPUs (AMD EPYC, Intel Xeon).", "r²SCAN relaxation of the stack in our DFT code, 10 runs (360 atoms): 321 to 959 s each on 16 vCPUs (AMD EPYC, Intel Xeon).", "melt, quench and vibrations of the glass with PET-MAD, on its energy's gradient, 6 runs (93 atoms): 1,934 to 2,154 s each on 4 vCPUs (Intel Xeon).", "r²SCAN relaxation of the glass in our DFT code, 6 runs (93 atoms): 143 to 444 s each on 16 vCPUs (AMD EPYC, Intel Xeon).", "levels of the glass in our DFT code, once with HSE06 and twice with dielectric-dependent PBE0, 6 runs (93 atoms): 207 to 388 s each on 16 vCPUs (AMD EPYC, Intel Xeon)."]}